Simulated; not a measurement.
{"formula": "Y2ScIn3Te6", "space_group": "C2/m", "property": "dielectric response", "method": {"name": "r²SCAN perturbation theory for the field, and r²SCAN+rVV10 finite displacements for the vibrations, at 0 K", "program": "dft", "known_error": "In our tests against measurements, in r²SCAN, electronic permittivities were typically 5% off (81 crystals)."}, "notes": ["HSE06, or a U, can also open a gap in a crystal that is really a metal, and an insulator's response then doesn't apply to it."], "caution": "The crystal's structure or ground state is in some doubt; see the notes after the results.", "structure": {"cell": {"a": 7.487, "b": 12.955, "c": 8.353, "beta": 107.35}, "sites": [["Y", "4g", 0, 0.334, 0], ["Sc", "2a", 0, 0, 0], ["In", "2d", 0, 0.5, 0.5], ["In", "4h", 0, 0.1706, 0.5], ["Te", "4i", 0.2483, 0, 0.7786], ["Te", "8j", 0.233, 0.1609, 0.2167]], "relaxed_in": "r²SCAN+rVV10", "starting_structure": "a calculated one from the Alexandria database"}, "values": {"static_permittivity": null, "electronic_permittivity": null, "ionic_permittivity": null, "refractive_index": null, "principal_refractive_indices": null, "birefringence": null, "reflectance_below_the_gap": null, "electronic_polarisability_Å3_per_formula_unit": null, "static_permittivity_tensor": null, "electronic_permittivity_tensor": null, "born_charges_e": null, "infrared_active_frequencies_cm-1": null, "permittivity_that_each_adds": null, "other_optical_frequencies_cm-1": null, "highest_polar_longitudinal_frequency_cm-1": null}, "ground_state": {"method": "r²SCAN+rVV10", "program": "dft", "energy_above_hull_meV_per_atom": 24, "magnetic_order": "none"}, "notes_on_the_results": {"notes": ["No permittivity is given. In r²SCAN+rVV10 the crystal has no gap, so it screens a steady field completely.", "The crystal has no gap in r²SCAN+rVV10, and a separate run found one of 0.07 eV in HSE06. Band gap in HSE06, with spin–orbit coupling: none, or under 0.05 eV, against 0.07 eV without it.", "The remaining notes are on the crystal's structure and ground state.", "The ground state's bands, in r²SCAN+rVV10, touch or overlap only slightly, and that functional can close a real gap."]}}